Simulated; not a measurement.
{"material": "CoGa on AlN(10-10)", "family": "contacts to nitride semiconductors", "design": {"semiconductor": "AlN", "face": "(10-10)", "contact": "CoGa"}, "method": "Our DFT code. The contact is strained by up to 7% to fit the semiconductor's face, in up to eight orientations. For each, the learned potential PET-MAD searches where the two crystals end and how their outer atoms lie. Cells are ranked by its interface energy plus its energy for straining 1 nm of the contact. The lowest four, of those within 0.4 J/m² of the lowest, are relaxed in r²SCAN with PAW at 480 eV. Each alternates semiconductor and contact, with no vacuum and two interfaces, which are searched separately. Unless the face is polar, its barrier is the mean of the two. The electrostatic potential in the semiconductor's middle places the bulk's HSE06 band edges against r²SCAN's Fermi level, and the result is the mean over the cells. A cell's k-mesh is shifted to leave out the zone's centre and its other high-symmetry points, so that r²SCAN's narrow gap holds the Fermi level back less. VASP supplied the edges' small steps from the k-mesh to the true extrema, and the valence edge's rise by spin–orbit coupling.", "check_against_measurements": {"summary": "This method failed its comparison with measurements on such contacts. Against published electron barriers of 13 contacts on GaN and AlN, it was 1.16 eV off (root mean square), though studies of n-type and p-type layers differ by more than that among themselves. Within one study, the difference between two contacts was 1.00 eV off, which is worse than the 0.42 eV of predicting none. AlGaN₂, BN, most compounds and interface energies are unchecked. That comparison came before the search was made to favour stoichiometric faces, and a rerun of most of its cases was still worse than predicting none. The calculated gaps of GaN and AlN are 3.15 and 5.61 eV, against a measured 3.43 (Liu et al., MRS Proceedings) and 6.02 (Physical Review B 82, 075208, 2010). So these values are this method's, and aren't known to be a real contact's.", "properties": {}}, "no_result": "1 of its 1 cells gave no result, as their electrons didn't reach self-consistency, their distances or energies were impossible, or their runs were lost.", "run_times": ["structure search with the learned potential PET-MAD (161 atoms): 986 s on 16 vCPUs (AMD EPYC)."]}